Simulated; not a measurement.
{"formula": "ZnPaF6", "space_group": "Fm-3m", "property": "electric field gradients and quadrupole couplings", "method": {"name": "r²SCAN", "program": "dft", "known_error": "In our tests on 74 crystals, none a known magnet or with a U, 83 quadrupole couplings lay typically 10% from the measured ones, but small ones can be far off, and in four salts with nearly degenerate d orbitals Fe's Mössbauer splittings were mostly 1.6 to 3 times too large."}, "notes": ["The gradients are for atoms at rest. Vzz is the tensor's principal value of largest size.", "Spin–orbit coupling is left out, which can move the gradients at and beside Pa. In our tests it moved some heavy elements' by next to nothing, and Bi's in Bi₂Se₃ by over half.", "The gradients are those of the magnetic state, whose order, uneven filling of the orbitals or slight distortion can give a site a gradient or an asymmetry that the structure's symmetry forbids. Where it makes a site's atoms differ, the largest is given.", "The remaining notes are on the crystal's structure and ground state.", "Few compounds of Pa have been made, so a missing competing phase is likelier than usual.", "A partly filled 5f shell has several states in r²SCAN, and a calculation can end in one that is up to 0.1 eV per atom above the lowest, with another gap and another ranking of the magnetic orders.", "r²SCAN puts the filled 5f levels of protactinium too high and the empty ones too low, so the real gap may be much wider than r²SCAN's, as it was by 1.5 to 2 eV in our tests of three dioxides.", "With spin–orbit coupling a gap in r²SCAN is usually too narrow, so it needn't be nearer the real one than the gap without.", "r²SCAN can choose the wrong magnetic order, or give one to a crystal that really has none."], "caution": "The crystal's structure or ground state is in some doubt; see the notes after the results.", "values": {"sites": {"Zn": {"Vzz_1e21_V_per_m2": 0.0}, "Pa": {"Vzz_1e21_V_per_m2": 0.0}, "F": {"Vzz_1e21_V_per_m2": 6.8, "asymmetry": 0.0, "Vzz_axis": "along ⟨100⟩ (along its bonds to Pa and Zn)"}}}, "structure": {"cell": {"a": 8.436}, "sites": [["Zn", "4a", 0, 0, 0], ["Pa", "4b", 0.5, 0.5, 0.5], ["F", "24e", 0.2393, 0, 0]], "relaxed_in": "r²SCAN", "starting_structure": "a calculated one from the Alexandria database"}, "ground_state": {"method": "r²SCAN", "program": "dft", "energy_above_hull_meV_per_atom": 54, "magnetic_order": "ferromagnetic", "kind_of_order_is_decided_in_this_method": false}, "notes_on_the_results": {"notes": ["Among the atoms of F, Vzz lies along 3 different directions.", "By Löwdin's projections, F's p orbital along the axis of Vzz holds 1.81 electrons, and the two across it 1.90 each on average. These counts move charge from anions to cations, so they compare only between sites with like neighbours, and to about 0.03 electron. In our tests an imbalance of under 0.2 electron followed the gradient poorly.", "The remaining notes are on the crystal's structure and ground state.", "The ground state's moments on protactinium are the spins alone, without the orbital moments that spin–orbit coupling brings. The real moments on protactinium, and their order, may be quite different, or they may vanish.", "The magnetic order is undecided, since the lowest states are too close to rank with confidence.", "The gap depends on the order: in r²SCAN and on the same k-points, another state, with opposed spins and no net moment, has a gap that is 0.08 eV wider."]}, "run_times": {"this_property": ["r²SCAN single point with electric field gradients (8 atoms, 432 k-points, spin-polarised): 16 s on 4 vCPUs (AMD EPYC).", "r²SCAN single point (8 atoms, 432 k-points, spin-polarised): 9 s on 4 vCPUs (AMD EPYC).", "Together these used 1.7 vCPU-minutes."]}}